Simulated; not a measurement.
{"material": "Pd(001) on MoC(10−10) (tungsten carbide structure)", "family": "metal films on conducting carbides and nitrides", "design": {"metal": "Pd(001)", "substrate": "MoC(10-10)"}, "interface": "Pd(001) on MoC(10−10) (tungsten carbide structure)", "metal_structure": "fcc", "model": "A clean film on a clean face, at 0 K. It is strained to a common cell with at least six of its atoms to a layer, and never to a smaller one or a multiple of that, even where the two lattices match, so it usually meets the face at many different sites. The work of adhesion is the work to part them, or twice the metal's surface energy if that is less. The contact angle follows from it by the Young–Dupré equation.", "method": "r²SCAN+rVV10 with PAW at 450 eV, in the DFT code. The learned potential PET-MAD searched for the face's reconstruction and the film's placing, and DFT relaxed the lowest that it found, with the ceramic's lower half held and the film's outer layers rigid. There is no dipole correction. Each material's crystal and surface energy, and an insulator's band edges, were calculated once beforehand, and aren't among this design's timed runs.", "check_against_measurements": {"summary": "The work of adhesion was compared with published wetting, mostly read at second hand (Samsonov 1980, Xiao 1996, Nicholas 1998, Frage 2002, and others). Nearly all is of liquid drops, whose works were divided by 0.78, the median ratio of the liquids' measured tensions to the calculated surface energies. Only six pairs on these crystals were scored, too few for a verdict. Changes between Ag, Cu, Co and Ni on TiN were 0.89 J/m² off, against 1.68 for predicting none. The one change of substrate was 2.7 J/m² off, against a single doubtful angle for Co on ZrN, so the least change is supported only for a change of metal. On TiN and TiC, Ag, Cu, Co and Sn came out 0.5 to 1.2 J/m² too high. Pairs that reacted in the laboratory or were disputed were left out, though some are allowed here, such as Co on TiC. The angle was not scored, and the height is unchecked. Those six are all on the rock salt structure. Two that were found later, Cu on Mo₂C and Ag on Ti₂SnC, were missed by 0.1 and 0.2 J/m². The second was calculated to wet fully, so its value is just twice silver's surface energy. The other structures are unchecked, as are films of Sb, Bi and compounds.", "properties": {"work of adhesion": {"bar": "missed, with an error in a change of 1.30 J/m² where at most 0.45 was allowed, on 4 independent changes where 8 were needed", "least_change_taken_as_resolved": "1.5 J/m²"}}}, "work_of_adhesion_J_per_m2": 4.2, "work_to_part_J_per_m2": 4.49, "work_to_part_before_sides_relax_J_per_m2": 4.78, "work_to_part_by_PET_MAD_J_per_m2": 3.48, "given_back_as_sides_relax_J_per_m2": {"film": 0.11, "ceramic": 0.18}, "contact_angle_degrees": 0, "metal_surface_energy_J_per_m2": 2.1, "ceramic_surface_energy_mean_of_both_faces_J_per_m2": 3.73, "first_layer_above_highest_ceramic_atom_angstrom": 1.75, "first_layer_to_nearest_ceramic_atom": {"Pd–Mo": {"least_angstrom": 2.66, "mean_angstrom": 2.85, "film_atoms": 10, "film_atoms_near_the_least": 8, "near_means_within_angstrom": 0.35}, "Pd–C": {"least_angstrom": 1.95, "mean_angstrom": 2.1, "film_atoms": 10, "film_atoms_near_the_least": 8, "near_means_within_angstrom": 0.35}}, "in_the_top_angstrom_of_a_cell_of_the_bare_face": "1 C and 1 Mo", "area_angstrom2": 73.6, "film_principal_strains": [0.0018, -0.0296], "angle_as_laid_between_film_shortest_in_plane_bond_and_face_shortest_repeat_degrees": 19.0, "k_mesh": [3, 3, 1], "crystals": ["MoC is indexed in P-6m2, with a = 2.906 Å, c = 2.815 Å, as DFT relaxed it. It started from the Materials Project's entry mp-2305, which PET-MAD relaxed first."], "structure_relaxed_by_PET_MAD": {"cell_angstrom": [[0.0, 8.445, 0.0], [-8.718, 0.0, 0.0], [0.0, 0.0, 27.131]], "elements": ["Mo", "Mo", "Mo", "Mo", "Mo", "Mo", "Mo", "Mo", "Mo", "C", "C", "C", "C", "C", "C", "C", "C", "C", "Mo", "Mo", "Mo", "Mo", "Mo", "Mo", "Mo", "Mo", "Mo", "C", "C", "C", "C", "C", "C", "C", "C", "C", "Mo", "Mo", "Mo", "Mo", "Mo", "Mo", "Mo", "Mo", "Mo", "C", "C", "C", "C", "C", "C", "C", "C", "C", "Mo", "Mo", "Mo", "Mo", "Mo", "Mo", "Mo", "Mo", "Mo", "C", "C", "C", "C", "C", "C", "C", "C", "C", "Pd", "Pd", "Pd", "Pd", "Pd", "Pd", "Pd", "Pd", "Pd", "Pd", "Pd", "Pd", "Pd", "Pd", "Pd", "Pd", "Pd", "Pd", "Pd", "Pd", "Pd", "Pd", "Pd", "Pd", "Pd", "Pd", "Pd", "Pd", "Pd", "Pd", "Pd", "Pd", "Pd", "Pd", "Pd", "Pd", "Pd", "Pd", "Pd", "Pd"], "positions_angstrom": [[-1.448, 1.409, 5.885], [-4.354, 1.409, 5.885], [-7.26, 1.409, 5.885], [-1.448, 4.224, 5.885], [-4.354, 4.224, 5.885], [-7.26, 4.224, 5.885], [-1.448, 7.038, 5.885], [-4.354, 7.038, 5.885], [-7.26, 7.038, 5.885], [-2.902, 2.816, 5.5], [-5.808, 2.816, 5.5], [-8.713, 2.816, 5.5], [-2.902, 5.631, 5.5], [-5.808, 5.631, 5.5], [-8.713, 5.631, 5.5], [-2.902, 0.001, 5.5], [-5.808, 0.001, 5.5], [-8.713, 0.001, 5.5], [-8.718, 8.444, 8.004], [-2.906, 8.444, 8.004], [-5.812, 8.444, 8.004], [-8.718, 2.814, 8.004], [-2.906, 2.814, 8.004], [-5.812, 2.814, 8.004], [-8.718, 5.629, 8.004], [-2.906, 5.629, 8.004], [-5.812, 5.629, 8.004], [-1.453, 1.407, 8.832], [-4.359, 1.407, 8.832], [-7.265, 1.407, 8.832], [-1.453, 4.222, 8.832], [-4.359, 4.222, 8.832], [-7.265, 4.222, 8.832], [-1.453, 7.037, 8.832], [-4.359, 7.037, 8.832], [-7.265, 7.037, 8.832], [-1.452, 0.002, 10.513], [-4.36, -0.004, 10.513], [-7.266, -0.001, 10.517], [-1.448, 2.817, 10.508], [-4.355, 2.812, 10.504], [-7.261, 2.815, 10.51], [-1.458, 5.631, 10.504], [-4.365, 5.626, 10.508], [-7.27, 5.628, 10.51], [-2.901, 1.404, 11.336], [-5.808, 1.399, 11.352], [0.01, 1.415, 11.35], [-2.906, 4.216, 11.33], [-5.814, 4.215, 11.345], [0.001, 4.219, 11.346], [-2.911, 7.028, 11.334], [-5.823, 7.018, 11.349], [-0.004, 7.034, 11.353], [0.004, 0.006, 13.053], [-2.907, -0.004, 13.034], [-5.818, -0.012, 13.052], [0.015, 2.808, 13.045], [-2.904, 2.807, 13.031], [-5.787, 2.807, 13.034], [-0.024, 5.628, 13.037], [-2.911, 5.63, 13.031], [-5.828, 5.628, 13.045], [-1.432, 1.422, 13.739], [-4.345, 1.374, 13.746], [-7.219, 1.428, 13.827], [-1.45, 4.22, 13.685], [-4.364, 4.211, 13.685], [-7.264, 4.213, 13.815], [-1.47, 7.055, 13.735], [-4.387, 7.01, 13.73], [-7.318, 7.006, 13.832], [-7.052, 11.316, 15.502], [-6.003, 8.892, 15.708], [-4.866, 6.468, 15.617], [-4.259, 12.286, 15.63], [-9.619, 10.387, 15.624], [-8.466, 7.971, 15.699], [-7.452, 5.536, 15.506], [-3.479, 9.708, 15.587], [-11.001, 7.16, 15.591], [-10.247, 13.014, 15.633], [-5.945, 13.075, 17.636], [-5.101, 10.57, 17.68], [-4.173, 8.034, 17.687], [-3.297, 5.481, 17.683], [-8.549, 12.22, 17.637], [-7.711, 9.706, 17.706], [-6.772, 7.145, 17.703], [-11.193, 11.37, 17.683], [-10.309, 8.819, 17.689], [-9.383, 6.285, 17.676], [-6.807, 11.38, 19.685], [-5.936, 8.847, 19.685], [-5.064, 6.314, 19.685], [-4.192, 12.225, 19.685], [-9.423, 10.536, 19.685], [-8.551, 8.002, 19.685], [-7.679, 5.469, 19.685], [-3.32, 9.691, 19.685], [-11.166, 7.158, 19.685], [-10.294, 13.069, 19.685], [-5.936, 13.069, 21.631], [-5.064, 10.536, 21.631], [-4.192, 8.002, 21.631], [-3.32, 5.469, 21.631], [-8.551, 12.225, 21.631], [-7.679, 9.691, 21.631], [-6.807, 7.158, 21.631], [-11.166, 11.38, 21.631], [-10.294, 8.847, 21.631], [-9.423, 6.314, 21.631]]}, "structure_relaxed_by_DFT": {"cell_angstrom": [[0.0, 8.445, 0.0], [-8.718, 0.0, 0.0], [0.0, 0.0, 27.131]], "elements": ["Mo", "Mo", "Mo", "Mo", "Mo", "Mo", "Mo", "Mo", "Mo", "C", "C", "C", "C", "C", "C", "C", "C", "C", "Mo", "Mo", "Mo", "Mo", "Mo", "Mo", "Mo", "Mo", "Mo", "C", "C", "C", "C", "C", "C", "C", "C", "C", "Mo", "Mo", "Mo", "Mo", "Mo", "Mo", "Mo", "Mo", "Mo", "C", "C", "C", "C", "C", "C", "C", "C", "C", "Mo", "Mo", "Mo", "Mo", "Mo", "Mo", "Mo", "Mo", "Mo", "C", "C", "C", "C", "C", "C", "C", "C", "C", "Pd", "Pd", "Pd", "Pd", "Pd", "Pd", "Pd", "Pd", "Pd", "Pd", "Pd", "Pd", "Pd", "Pd", "Pd", "Pd", "Pd", "Pd", "Pd", "Pd", "Pd", "Pd", "Pd", "Pd", "Pd", "Pd", "Pd", "Pd", "Pd", "Pd", "Pd", "Pd", "Pd", "Pd", "Pd", "Pd", "Pd", "Pd", "Pd", "Pd"], "positions_angstrom": [[-1.448, 1.409, 5.885], [-4.354, 1.409, 5.885], [-7.26, 1.409, 5.885], [-1.448, 4.224, 5.885], [-4.354, 4.224, 5.885], [-7.26, 4.224, 5.885], [-1.448, 7.038, 5.885], [-4.354, 7.038, 5.885], [-7.26, 7.038, 5.885], [-2.902, 2.816, 5.5], [-5.808, 2.816, 5.5], [-8.713, 2.816, 5.5], [-2.902, 5.631, 5.5], [-5.808, 5.631, 5.5], [-8.713, 5.631, 5.5], [-2.902, 0.001, 5.5], [-5.808, 0.001, 5.5], [-8.713, 0.001, 5.5], [-8.718, 8.444, 8.004], [-2.906, 8.444, 8.004], [-5.812, 8.444, 8.004], [-8.718, 2.814, 8.004], [-2.906, 2.814, 8.004], [-5.812, 2.814, 8.004], [-8.718, 5.629, 8.004], [-2.906, 5.629, 8.004], [-5.812, 5.629, 8.004], [-1.453, 1.407, 8.832], [-4.359, 1.407, 8.832], [-7.265, 1.407, 8.832], [-1.453, 4.222, 8.832], [-4.359, 4.222, 8.832], [-7.265, 4.222, 8.832], [-1.453, 7.037, 8.832], [-4.359, 7.037, 8.832], [-7.265, 7.037, 8.832], [-1.452, -0.0, 10.524], [-4.359, -0.001, 10.524], [-7.264, -0.0, 10.53], [-1.449, 2.814, 10.516], [-4.352, 2.815, 10.515], [-7.26, 2.814, 10.522], [-1.458, 5.629, 10.515], [-4.362, 5.63, 10.517], [-7.268, 5.63, 10.523], [-2.902, 1.412, 11.345], [-5.805, 1.404, 11.365], [0.01, 1.413, 11.364], [-2.905, 4.223, 11.339], [-5.812, 4.221, 11.359], [0.002, 4.226, 11.358], [-2.91, 7.032, 11.346], [-5.821, 7.033, 11.368], [-0.005, 7.041, 11.366], [0.007, -0.0, 13.045], [-2.905, -0.0, 13.012], [-5.818, 0.001, 13.05], [0.016, 2.815, 13.028], [-2.898, 2.814, 13.016], [-5.795, 2.818, 13.022], [-0.014, 5.627, 13.025], [-2.913, 5.631, 13.018], [-5.828, 5.631, 13.033], [-1.432, 1.429, 13.708], [-4.333, 1.386, 13.716], [-7.212, 1.441, 13.807], [-1.454, 4.227, 13.665], [-4.356, 4.216, 13.667], [-7.263, 4.218, 13.805], [-1.475, 7.056, 13.713], [-4.377, 7.013, 13.712], [-7.319, 7.008, 13.821], [-7.04, 11.304, 15.467], [-6.014, 8.863, 15.667], [-4.858, 6.452, 15.572], [-4.247, 12.289, 15.584], [-9.641, 10.4, 15.57], [-8.471, 7.984, 15.652], [-7.468, 5.534, 15.473], [-3.507, 9.7, 15.546], [-10.993, 7.164, 15.55], [-10.261, 13.013, 15.586], [-5.946, 13.072, 17.577], [-5.114, 10.567, 17.619], [-4.176, 8.034, 17.63], [-3.291, 5.488, 17.628], [-8.551, 12.223, 17.576], [-7.721, 9.708, 17.646], [-6.774, 7.142, 17.646], [-11.205, 11.365, 17.626], [-10.313, 8.819, 17.628], [-9.379, 6.288, 17.618], [-6.81, 11.382, 19.619], [-5.938, 8.849, 19.619], [-5.066, 6.315, 19.619], [-4.194, 12.226, 19.619], [-9.425, 10.538, 19.619], [-8.554, 8.004, 19.619], [-7.682, 5.471, 19.619], [-3.323, 9.693, 19.619], [-11.169, 7.16, 19.619], [-10.297, 13.071, 19.619], [-5.938, 13.071, 21.565], [-5.066, 10.538, 21.565], [-4.194, 8.004, 21.565], [-3.323, 5.471, 21.565], [-8.554, 12.226, 21.565], [-7.682, 9.693, 21.565], [-6.81, 7.16, 21.565], [-11.169, 11.382, 21.565], [-10.297, 8.849, 21.565], [-9.425, 6.315, 21.565]]}, "work_of_adhesion_is_capped": "The calculated work to part is larger than the metal's own work of cohesion, so the work of adhesion is the latter. The work to part is the interface's, and a margin of under about 0.1 J/m² doesn't settle which would break first.", "run_times": ["search of a film's placings with PET-MAD (112 atoms): 72 s on 16 vCPUs (AMD EPYC).", "r²SCAN+rVV10 relaxation of a slab, 5 runs (40 to 112 atoms): 26 to 195 s each on 16 vCPUs (AMD EPYC)."]}